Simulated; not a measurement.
{"title": "Infrared bands before and after a step.", "sort": "first ligand exchange", "process": "Steps of this sort occur in a precursor's half-cycle of atomic layer deposition. These molecules and this surface are one of many combinations that were calculated for comparison, and need not be a working process.", "equation": "O–H* + Hf(NEtMe)₄ → O–Hf(NEtMe)₃* + HNEtMe", "notation": "A star marks what is bound to the surface. NEtMe is ethylmethylamido.", "molecules": ["Hf(NEtMe)₄, tetrakis(ethylmethylamido)hafnium (TEMAH)", "HNEtMe, ethylmethylamine"], "series": [{"series": "on several surfaces: Hf(NEtMe)₄ binds at X–H and loses NEtMe as HNEtMe", "what_changes": "the surface"}, {"what_changes": "the ligand L", "here": "NEtMe"}], "method": {"structures": "The slab was cut from the bulk crystal, with 7 atomic layers and an H-capped back. The lowest 2 layers and their H are held. The best arrangements from annealing with the learned potential PET-MAD-S were at most 0.01 eV lower in DFT. The cell has r²SCAN+rVV10's own lattice constants. A learned potential (or in a few steps a rule) proposed the step's product, and r²SCAN+rVV10 in our DFT code relaxed it and the surface before the step. Lower forms may exist. The periodic cell is 11.31 by 11.31 Å at 90°, with about 10 Å of vacuum along z. For this record each method relaxed all but the 32 held atoms again, in that same cell, by our quasi-Newton optimiser on VASP's forces, to 0.015 eV/Å unless a doubt says otherwise.", "dft": "Plane-wave PAW DFT in VASP 6.6.1, with a cutoff of 520 eV, a 2×2 mesh of k-points shifted from Γ by 0.5 and 0.5 of a step, Gaussian smearing of 0.01 eV, a dipole correction, and no spin unless a note says so. The slab's Ge has no semicore shells, but for some or all of the atoms that move. A value is r²SCAN+rVV10's unless it names another method.", "vibrations": "Each method's force constants are from central differences of its forces, at ±0.03 Å, or ±0.015 Å for an H on C, N, O, F or another H. Only the atoms whose positions are listed move: the added and the reacting groups, some other groups whose bond to H the step stretches, shortens or turns, and some of the atoms that hold them. The others are held in place, and atoms that a translation of the slab relates share their constants.", "bands": "A band gathers nearby modes with one assignment, and gives their summed intensity and their mean wavenumber, weighted by the intensities of r²SCAN+rVV10's modes. Another method's modes, and those with every moving H replaced by D, are matched by overlap, and left out where that is poor. Modes under 300 cm⁻¹ aren't given, nor the slab's own, nor most that are dark because like groups move out of phase. A band's coupling is the kinetic energy that the held neighbours would have as free masses, as a share of its own. It's stated from 4%, where the band is less sure, and the band is left out from 8%, or from 30% for a ligand's own motion. Some that are given still lie among the slab's own phonons, and would mix with them.", "assignments": "Our code makes the assignments, by each bond's share of the potential energy and the bends' kinetic energies. Shares are rough for bends, and for bonds in a ring or a bridge, so a name with a share under half is unsure too. “On” lists a group's bonded neighbours, and a dash says nothing of a bond's order. Symmetric and antisymmetric compare a bridge's bonds to like atoms, and otherwise the like bonds of the atom that is named first. A skeletal bend changes the directions of the named atom's bonds to heavy atoms. Its share is scaled down above 1100 cm⁻¹, where such motion is mostly recoil. A group is called hydrogen-bonded if its H points towards a C, N, O or F within 2.2 Å, and weakly so within 2.6 Å. Those limits are 2.3 and 2.9 Å for a heavier chalcogen or halogen, and 1.8 and 2.05 Å for a hydride. A force constant is the Cartesian one between the bond's two atoms, along the bond, and not a valence one.", "intensities": "An intensity is the usual double-harmonic one, per mole of cells, for only the named directions of the field. The normal one is from the slope of the whole cell's dipole, so it includes the slab's screening, and is that for a field in the vacuum. That slope is found from the forces in fields of ±0.1 V/Å. The in-plane one sums both directions, from PBEsol's Born charges by perturbation theory, with no dipole correction. These are rough on so few k-points, and what their sum misses zero by is taken off the slab's own heavy atoms. ", "anharmonicity": "“With anharmonicity” is an estimate for stretches of H, which takes each bond as a Morse oscillator whose exponent is from DFT's forces at ±0.06 Å, with one exponent for all of a carbon's H. It's rough for hydrogen-bonded groups."}, "known_errors": ["Against 31 measured bands of groups on semiconductors, r²SCAN+rVV10's wavenumbers (with anharmonicity for stretches of H, and otherwise harmonic) are a median 0.6% off, or 12 cm⁻¹, with 12 too high. 30 are within 6%, and the worst is 7% off. Of 23 differences of 20 cm⁻¹ or more between like bands, 23 have the right sign, and their median error is 30%. That passed our marks, which were a median of 2.5%, nine in ten within 6%, four signs in five, and differences to 50%.", "Intensities weren't checked on surfaces. In 21 measured bands of 8 small gases, r²SCAN+rVV10's are a median 18% off, and lie between 0.7 and 1.6 times the measured ones, which are themselves unsure by 10 to 20%.", "The former's intensities of over 10 km/mol changed by a median of under 1% (at most 87%).", "The former's intensities of over 10 km/mol changed by a median 3% (at most 25%).", "Wavenumbers are unscaled, and are for this one structure at rest, with its periodic images moving in phase. Overtones, Fermi resonances, line widths, temperature, other conformers and sites, and coupling to groups that are held are all left out."], "before_the_step": {"moving_atoms": "Ge₃H₃O₃", "modes_given": "9 of 27", "bands": [{"assignment": "O–H stretch of OH on Ge", "at": "O75 O81 O83", "modes": 3, "harmonic_per_cm": {"r²SCAN+rVV10": 3759, "rev-vdW-DF2": 3623, "PBEsol": 3655}, "range_per_cm": [3755, 3762], "with_anharmonicity_per_cm": 3572, "harmonic_with_D_per_cm": 2737, "bond_Å": {"r²SCAN+rVV10": 0.965, "rev-vdW-DF2": 0.976, "PBEsol": 0.976}, "force_constant_eV_per_Å2": 48.8}, {"assignment": "bend of OH on Ge", "at": "O75 O81 O83", "modes": 3, "harmonic_per_cm": {"r²SCAN+rVV10": 943, "rev-vdW-DF2": 914, "PBEsol": 912}, "range_per_cm": [926, 950], "harmonic_with_D_per_cm": 700}, {"assignment": "Ge–O stretch of OH on Ge", "at": "O75 O81 O83", "modes": 3, "harmonic_per_cm": {"r²SCAN+rVV10": 658, "rev-vdW-DF2": 612, "PBEsol": 634}, "range_per_cm": [641, 663], "harmonic_with_D_per_cm": 640, "bond_Å": {"r²SCAN+rVV10": 1.808, "rev-vdW-DF2": 1.83, "PBEsol": 1.814}, "force_constant_eV_per_Å2": 19.1}], "agreement": "rev-vdW-DF2's wavenumbers lie a mean 4.6% below r²SCAN+rVV10's. PBEsol's wavenumbers lie a mean 3.2% below r²SCAN+rVV10's.", "positions_Å": "Ge50 9.03 7.96 14.01; Ge55 11.85 10.77 14.03; Ge56 14.69 13.61 14.02; O75 8.67 8.58 15.68; H76 8.08 7.98 16.15; O81 11.44 11.34 15.69; H82 10.80 10.75 16.11; O83 14.33 14.24 15.68; H84 13.74 13.64 16.16"}, "after_the_step": {"moving_atoms": "HfGe₃C₉H₂₆N₃O₃", "modes_given": "92 of 135", "bands": [{"assignment": "O–H stretch of OH on Ge", "at": "O75", "modes": 1, "harmonic_per_cm": {"r²SCAN+rVV10": 3736, "rev-vdW-DF2": 3576, "PBEsol": 3600}, "with_anharmonicity_per_cm": 3546, "harmonic_with_D_per_cm": 2720, "bond_Å": {"r²SCAN+rVV10": 0.967, "rev-vdW-DF2": 0.979, "PBEsol": 0.979}, "force_constant_eV_per_Å2": 48.3}, {"assignment": "O–H stretch of hydrogen-bonded OH on Ge", "at": "O83", "modes": 1, "harmonic_per_cm": {"r²SCAN+rVV10": 3241, "rev-vdW-DF2": 3108, "PBEsol": 2970}, "with_anharmonicity_per_cm": 2955, "harmonic_with_D_per_cm": 2366, "bond_Å": {"r²SCAN+rVV10": 0.989, "rev-vdW-DF2": 1.001, "PBEsol": 1.011}, "force_constant_eV_per_Å2": 37.4, "hydrogen_bond": "1.92 Å from H to N"}, {"assignment": "antisymmetric C–H stretch of CH₃ on N", "at": "C125", "modes": 1, "harmonic_per_cm": {"r²SCAN+rVV10": 3094, "rev-vdW-DF2": 3016, "PBEsol": 3024}, "with_anharmonicity_per_cm": 2958, "harmonic_with_D_per_cm": 2288, "normal_intensity_km_per_mol": {"r²SCAN+rVV10": 0.0, "rev-vdW-DF2": 0.0, "PBEsol": 0.4}, "in_plane_intensity_km_per_mol": {"PBEsol": 17}, "bond_Å": {"r²SCAN+rVV10": 1.092, "rev-vdW-DF2": 1.101, "PBEsol": 1.103}, "force_constant_eV_per_Å2": 29.9}, {"assignment": "antisymmetric C–H stretch of CH₃ on C", "at": "C86 C110 C122", "modes": 6, "harmonic_per_cm": {"r²SCAN+rVV10": 3087, "rev-vdW-DF2": 3004, "PBEsol": 3024}, "range_per_cm": [3057, 3097], "by_field_per_cm": {"normal": 3078, "in_plane": 3092}, "with_anharmonicity_per_cm": 2958, "harmonic_with_D_per_cm": 2286, "normal_intensity_km_per_mol": {"r²SCAN+rVV10": 45, "rev-vdW-DF2": 40, "PBEsol": 44}, "in_plane_intensity_km_per_mol": {"PBEsol": 98}, "bond_Å": {"r²SCAN+rVV10": 1.094, "rev-vdW-DF2": 1.102, "PBEsol": 1.104}, "force_constant_eV_per_Å2": 29.6}, {"assignment": "antisymmetric C–H stretch of CH₃ on N", "at": "C89", "modes": 1, "harmonic_per_cm": {"r²SCAN+rVV10": 3049, "rev-vdW-DF2": 2969, "PBEsol": 2978}, "with_anharmonicity_per_cm": 2919, "harmonic_with_D_per_cm": 2256, "normal_intensity_km_per_mol": {"r²SCAN+rVV10": 0.1, "rev-vdW-DF2": 0.0, "PBEsol": 23}, "in_plane_intensity_km_per_mol": {"PBEsol": 25}, "bond_Å": {"r²SCAN+rVV10": 1.096, "rev-vdW-DF2": 1.104, "PBEsol": 1.107}, "force_constant_eV_per_Å2": 28.9}, {"assignment": "C–H stretch of CH₂ on C and N", "at": "C87", "modes": 1, "harmonic_per_cm": {"r²SCAN+rVV10": 3016, "rev-vdW-DF2": 2941, "PBEsol": 2954}, "with_anharmonicity_per_cm": 2879, "harmonic_with_D_per_cm": 2231, "normal_intensity_km_per_mol": {"r²SCAN+rVV10": 2.4, "rev-vdW-DF2": 1.2, "PBEsol": 1.3}, "in_plane_intensity_km_per_mol": {"PBEsol": 8.4}, "bond_Å": {"r²SCAN+rVV10": 1.098, "rev-vdW-DF2": 1.106, "PBEsol": 1.108}, "force_constant_eV_per_Å2": 28.5}, {"assignment": "symmetric C–H stretch of CH₃ on C", "at": "C86 C110 C122", "modes": 3, "harmonic_per_cm": {"r²SCAN+rVV10": 3005, "rev-vdW-DF2": 2930, "PBEsol": 2940}, "range_per_cm": [2990, 3013], "with_anharmonicity_per_cm": 2876, "harmonic_with_D_per_cm": 2160, "normal_intensity_km_per_mol": {"r²SCAN+rVV10": 9.0, "rev-vdW-DF2": 8.9, "PBEsol": 5.3}, "in_plane_intensity_km_per_mol": {"PBEsol": 50}, "bond_Å": {"r²SCAN+rVV10": 1.095, "rev-vdW-DF2": 1.103, "PBEsol": 1.105}, "force_constant_eV_per_Å2": 29.4}, {"assignment": "antisymmetric C–H stretch of CH₃ on N", "at": "C89 C113 C125", "modes": 4, "harmonic_per_cm": {"r²SCAN+rVV10": 2989, "rev-vdW-DF2": 2908, "PBEsol": 2910}, "range_per_cm": [2973, 2997], "by_field_per_cm": {"normal": 2985, "in_plane": 2990}, "with_anharmonicity_per_cm": 2858, "harmonic_with_D_per_cm": 2214, "normal_intensity_km_per_mol": {"r²SCAN+rVV10": 27, "rev-vdW-DF2": 23, "PBEsol": 9.4}, "in_plane_intensity_km_per_mol": {"PBEsol": 180}, "bond_Å": {"r²SCAN+rVV10": 1.101, "rev-vdW-DF2": 1.11, "PBEsol": 1.112}, "force_constant_eV_per_Å2": 27.4}, {"assignment": "C–H stretch of CH₂ on C and N", "at": "C87", "share_percent": 50, "mixed_with": "symmetric C–H stretch of CH₃ on N (47%)", "modes": 1, "harmonic_per_cm": {"r²SCAN+rVV10": 2938, "rev-vdW-DF2": 2858, "PBEsol": 2866}, "with_anharmonicity_per_cm": 2804, "normal_intensity_km_per_mol": {"r²SCAN+rVV10": 6.0, "rev-vdW-DF2": 0.8, "PBEsol": 7.2}, "in_plane_intensity_km_per_mol": {"PBEsol": 67}, "bond_Å": {"r²SCAN+rVV10": 1.103, "rev-vdW-DF2": 1.112, "PBEsol": 1.114}, "force_constant_eV_per_Å2": 27.0}, {"assignment": "symmetric C–H stretch of CH₃ on N", "at": "C89 C113 C125", "share_percent": 76, "mixed_with": "C–H stretch of CH₂ on C and N (19%)", "modes": 3, "harmonic_per_cm": {"r²SCAN+rVV10": 2932, "rev-vdW-DF2": 2854, "PBEsol": 2863}, "range_per_cm": [2920, 2944], "by_field_per_cm": {"normal": 2942, "in_plane": 2928}, "with_anharmonicity_per_cm": 2799, "harmonic_with_D_per_cm": 2111, "normal_intensity_km_per_mol": {"r²SCAN+rVV10": 130, "rev-vdW-DF2": 130, "PBEsol": 120}, "in_plane_intensity_km_per_mol": {"PBEsol": 320}, "bond_Å": {"r²SCAN+rVV10": 1.101, "rev-vdW-DF2": 1.11, "PBEsol": 1.112}, "force_constant_eV_per_Å2": 27.4}, {"assignment": "antisymmetric C–H stretch of CH₂ on C and N", "at": "C111 C123", "modes": 2, "harmonic_per_cm": {"r²SCAN+rVV10": 2932, "rev-vdW-DF2": 2848, "PBEsol": 2863}, "range_per_cm": [2931, 2939], "with_anharmonicity_per_cm": 2793, "harmonic_with_D_per_cm": 2174, "normal_intensity_km_per_mol": {"r²SCAN+rVV10": 25, "rev-vdW-DF2": 33, "PBEsol": 58}, "in_plane_intensity_km_per_mol": {"PBEsol": 58}, "bond_Å": {"r²SCAN+rVV10": 1.104, "rev-vdW-DF2": 1.113, "PBEsol": 1.115}, "force_constant_eV_per_Å2": 26.5}, {"assignment": "symmetric C–H stretch of CH₂ on C and N", "at": "C111 C123", "modes": 2, "harmonic_per_cm": {"r²SCAN+rVV10": 2917, "rev-vdW-DF2": 2837, "PBEsol": 2847}, "range_per_cm": [2914, 2920], "with_anharmonicity_per_cm": 2779, "harmonic_with_D_per_cm": 2120, "normal_intensity_km_per_mol": {"r²SCAN+rVV10": 11, "rev-vdW-DF2": 14, "PBEsol": 21}, "in_plane_intensity_km_per_mol": {"PBEsol": 92}, "bond_Å": {"r²SCAN+rVV10": 1.104, "rev-vdW-DF2": 1.113, "PBEsol": 1.115}, "force_constant_eV_per_Å2": 26.5}, {"assignment": "scissor of CH₂ on C and N", "at": "C87 C111 C123", "share_percent": 50, "mixed_with": "antisymmetric deformation of CH₃ on C (22%); antisymmetric deformation of CH₃ on N (20%)", "modes": 3, "harmonic_per_cm": {"r²SCAN+rVV10": 1494, "rev-vdW-DF2": 1451, "PBEsol": 1430}, "range_per_cm": [1487, 1504], "harmonic_with_D_per_cm": 1094, "normal_intensity_km_per_mol": {"r²SCAN+rVV10": 1.1, "rev-vdW-DF2": 0.6, "PBEsol": 0.4}, "in_plane_intensity_km_per_mol": {"PBEsol": 14}}, {"assignment": "antisymmetric deformation of CH₃ on N", "at": "C89 C113 C125", "share_percent": 72, "mixed_with": "antisymmetric deformation of CH₃ on C (11%); scissor of CH₂ on C and N (10%)", "modes": 6, "harmonic_per_cm": {"r²SCAN+rVV10": 1480, "rev-vdW-DF2": 1437, "PBEsol": 1415}, "range_per_cm": [1434, 1504], "by_field_per_cm": {"normal": 1470, "in_plane": 1482}, "harmonic_with_D_per_cm": 1062, "normal_intensity_km_per_mol": {"r²SCAN+rVV10": 7.5, "rev-vdW-DF2": 9.5, "PBEsol": 6.6}, "in_plane_intensity_km_per_mol": {"PBEsol": 24}}, {"assignment": "antisymmetric deformation of CH₃ on C", "at": "C86 C110 C122", "share_percent": 72, "mixed_with": "scissor of CH₂ on C and N (15%)", "modes": 6, "harmonic_per_cm": {"r²SCAN+rVV10": 1474, "rev-vdW-DF2": 1431, "PBEsol": 1409}, "range_per_cm": [1465, 1480], "harmonic_with_D_per_cm": 1060, "normal_intensity_km_per_mol": {"r²SCAN+rVV10": 10, "rev-vdW-DF2": 7.0, "PBEsol": 12}, "in_plane_intensity_km_per_mol": {"PBEsol": 50}}, {"assignment": "umbrella of CH₃ on N", "at": "C89 C113 C125", "modes": 3, "harmonic_per_cm": {"r²SCAN+rVV10": 1440, "rev-vdW-DF2": 1402, "PBEsol": 1377}, "range_per_cm": [1434, 1444], "normal_intensity_km_per_mol": {"r²SCAN+rVV10": 0.2, "rev-vdW-DF2": 0.3, "PBEsol": 0.2}, "in_plane_intensity_km_per_mol": {"PBEsol": 25}}, {"assignment": "umbrella of CH₃ on C", "at": "C86 C110 C122", "share_percent": 61, "mixed_with": "wag of CH₂ on C and N (26%)", "modes": 3, "harmonic_per_cm": {"r²SCAN+rVV10": 1386, "rev-vdW-DF2": 1350, "PBEsol": 1332}, "range_per_cm": [1377, 1397], "by_field_per_cm": {"normal": 1395, "in_plane": 1385}, "normal_intensity_km_per_mol": {"r²SCAN+rVV10": 5.4, "rev-vdW-DF2": 4.1, "PBEsol": 8.0}, "in_plane_intensity_km_per_mol": {"PBEsol": 68}}, {"assignment": "wag of CH₂ on C and N", "at": "C87 C111 C123", "share_percent": 51, "mixed_with": "umbrella of CH₃ on C (35%)", "modes": 3, "harmonic_per_cm": {"r²SCAN+rVV10": 1370, "rev-vdW-DF2": 1335, "PBEsol": 1313}, "range_per_cm": [1366, 1374], "harmonic_with_D_per_cm": 1062, "normal_intensity_km_per_mol": {"r²SCAN+rVV10": 4.5, "rev-vdW-DF2": 4.3, "PBEsol": 5.1}, "in_plane_intensity_km_per_mol": {"PBEsol": 5.5}}, {"assignment": "twist of CH₂ on C and N", "at": "C87", "share_percent": 48, "mixed_with": "wag of CH₂ on C and N (23%)", "modes": 1, "harmonic_per_cm": {"r²SCAN+rVV10": 1332, "rev-vdW-DF2": 1291, "PBEsol": 1278}, "normal_intensity_km_per_mol": {"r²SCAN+rVV10": 7.4, "rev-vdW-DF2": 7.7, "PBEsol": 6.6}, "in_plane_intensity_km_per_mol": {"PBEsol": 2.1}}, {"assignment": "twist of CH₂ on C and N", "at": "C111 C123", "share_percent": 74, "mixed_with": "rock of CH₃ on C (20%)", "modes": 2, "harmonic_per_cm": {"r²SCAN+rVV10": 1289, "rev-vdW-DF2": 1249, "PBEsol": 1230}, "range_per_cm": [1287, 1292], "normal_intensity_km_per_mol": {"r²SCAN+rVV10": 0.8, "rev-vdW-DF2": 0.8, "PBEsol": 2.5}, "in_plane_intensity_km_per_mol": {"PBEsol": 14}}, {"assignment": "rock of CH₃ on N", "at": "C89 C113 C125", "share_percent": 33, "modes": 3, "harmonic_per_cm": {"r²SCAN+rVV10": 1245, "rev-vdW-DF2": 1209, "PBEsol": 1213}, "range_per_cm": [1230, 1255], "normal_intensity_km_per_mol": {"r²SCAN+rVV10": 8.3, "rev-vdW-DF2": 7.8, "PBEsol": 8.6}, "in_plane_intensity_km_per_mol": {"PBEsol": 260}}, {"assignment": "rock of CH₂ on C and N", "at": "C111 C123", "share_percent": 31, "mixed_with": "rock of CH₃ on C (25%); rock of CH₃ on N (22%)", "modes": 2, "harmonic_per_cm": {"r²SCAN+rVV10": 1162, "rev-vdW-DF2": 1128, "PBEsol": 1113}, "range_per_cm": [1159, 1164], "normal_intensity_km_per_mol": {"r²SCAN+rVV10": 8.2, "rev-vdW-DF2": 10, "PBEsol": 3.0}, "in_plane_intensity_km_per_mol": {"PBEsol": 31}}, {"assignment": "N–C stretch of CH₃ on N", "at": "C89 C113 C125", "share_percent": 37, "mixed_with": "N–C stretch of CH₂ on C and N (29%)", "modes": 3, "harmonic_per_cm": {"r²SCAN+rVV10": 1150, "rev-vdW-DF2": 1122, "PBEsol": 1149}, "range_per_cm": [1138, 1173], "by_field_per_cm": {"normal": 1156, "in_plane": 1148}, "normal_intensity_km_per_mol": {"r²SCAN+rVV10": 41, "rev-vdW-DF2": 32, "PBEsol": 34}, "in_plane_intensity_km_per_mol": {"PBEsol": 140}, "bond_Å": {"r²SCAN+rVV10": 1.453, "rev-vdW-DF2": 1.458, "PBEsol": 1.45}, "force_constant_eV_per_Å2": 19.8}, {"assignment": "rock of CH₃ on N", "at": "C89 C113 C125", "share_percent": 63, "modes": 3, "harmonic_per_cm": {"r²SCAN+rVV10": 1125, "rev-vdW-DF2": 1090, "PBEsol": 1077}, "range_per_cm": [1107, 1128], "normal_intensity_km_per_mol": {"r²SCAN+rVV10": 0.3, "rev-vdW-DF2": 0.5, "PBEsol": 6.2}, "in_plane_intensity_km_per_mol": {"PBEsol": 13}}, {"assignment": "bend of OH on Ge", "at": "O83", "share_percent": 53, "modes": 1, "harmonic_per_cm": {"r²SCAN+rVV10": 1091, "rev-vdW-DF2": 1060}}, {"assignment": "rock of CH₃ on C", "at": "C86 C110 C122", "share_percent": 35, "mixed_with": "rock of CH₃ on N (21%); C–C stretch of CH₃ on C (13%)", "modes": 4, "harmonic_per_cm": {"r²SCAN+rVV10": 1082, "rev-vdW-DF2": 1050, "PBEsol": 1048}, "range_per_cm": [1073, 1095], "normal_intensity_km_per_mol": {"r²SCAN+rVV10": 13, "rev-vdW-DF2": 11, "PBEsol": 6.2}, "in_plane_intensity_km_per_mol": {"PBEsol": 29}}, {"assignment": "C–C stretch of CH₃ on C", "at": "C122", "share_percent": 45, "mixed_with": "N–C stretch of CH₃ on N (32%)", "modes": 1, "harmonic_per_cm": {"r²SCAN+rVV10": 1044, "rev-vdW-DF2": 1019, "PBEsol": 1030}, "normal_intensity_km_per_mol": {"r²SCAN+rVV10": 1.7, "rev-vdW-DF2": 2.0, "PBEsol": 0.5}, "in_plane_intensity_km_per_mol": {"PBEsol": 40}, "bond_Å": {"r²SCAN+rVV10": 1.515, "rev-vdW-DF2": 1.521, "PBEsol": 1.514}, "force_constant_eV_per_Å2": 19.4}, {"assignment": "N–C stretch of CH₃ on N", "at": "C113", "share_percent": 43, "mixed_with": "C–C stretch of CH₃ on C (36%)", "modes": 1, "harmonic_per_cm": {"r²SCAN+rVV10": 1029, "rev-vdW-DF2": 1007, "PBEsol": 1018}, "normal_intensity_km_per_mol": {"r²SCAN+rVV10": 2.9, "rev-vdW-DF2": 2.4, "PBEsol": 1.5}, "in_plane_intensity_km_per_mol": {"PBEsol": 59}, "bond_Å": {"r²SCAN+rVV10": 1.453, "rev-vdW-DF2": 1.458, "PBEsol": 1.45}, "force_constant_eV_per_Å2": 19.2}, {"assignment": "C–C stretch of CH₃ on C", "at": "C86", "share_percent": 31, "mixed_with": "N–C stretch of CH₃ on N (24%); N–C stretch of CH₂ on C and N (18%)", "modes": 1, "harmonic_per_cm": {"r²SCAN+rVV10": 1002, "rev-vdW-DF2": 978, "PBEsol": 991}, "normal_intensity_km_per_mol": {"r²SCAN+rVV10": 4.2, "rev-vdW-DF2": 4.9, "PBEsol": 7.8}, "in_plane_intensity_km_per_mol": {"PBEsol": 120}, "bond_Å": {"r²SCAN+rVV10": 1.525, "rev-vdW-DF2": 1.53, "PBEsol": 1.523}, "force_constant_eV_per_Å2": 17.5}, {"assignment": "bend of OH on Ge", "at": "O75", "modes": 1, "harmonic_per_cm": {"r²SCAN+rVV10": 961, "rev-vdW-DF2": 953, "PBEsol": 954}, "harmonic_with_D_per_cm": 712}, {"assignment": "C–C stretch of CH₃ on C", "at": "C86 C110", "share_percent": 20, "mixed_with": "rock of CH₃ on C (19%)", "modes": 1, "harmonic_per_cm": {"r²SCAN+rVV10": 907, "rev-vdW-DF2": 880, "PBEsol": 883}, "harmonic_with_D_per_cm": 731, "normal_intensity_km_per_mol": {"r²SCAN+rVV10": 15, "rev-vdW-DF2": 5.7, "PBEsol": 5.3}, "in_plane_intensity_km_per_mol": {"PBEsol": 13}, "bond_Å": {"r²SCAN+rVV10": 1.519, "rev-vdW-DF2": 1.524, "PBEsol": 1.517}, "force_constant_eV_per_Å2": 18.8}, {"assignment": "N–C stretch of CH₂ on C and N", "at": "C87 C123", "share_percent": 25, "mixed_with": "C–C stretch of CH₃ on C (21%); rock of CH₃ on C (18%)", "modes": 2, "harmonic_per_cm": {"r²SCAN+rVV10": 891, "rev-vdW-DF2": 866, "PBEsol": 871}, "range_per_cm": [888, 893], "harmonic_with_D_per_cm": 729, "normal_intensity_km_per_mol": {"r²SCAN+rVV10": 2.1, "rev-vdW-DF2": 2.6, "PBEsol": 7.6}, "in_plane_intensity_km_per_mol": {"PBEsol": 160}, "bond_Å": {"r²SCAN+rVV10": 1.458, "rev-vdW-DF2": 1.463, "PBEsol": 1.454}, "force_constant_eV_per_Å2": 18.6}, {"assignment": "Ge–O stretch of O on Ge and Hf", "at": "O81", "share_percent": 47, "mixed_with": "Hf–O stretch of O on Ge and Hf (36%)", "modes": 1, "harmonic_per_cm": {"r²SCAN+rVV10": 854, "rev-vdW-DF2": 817, "PBEsol": 828}, "bond_Å": {"r²SCAN+rVV10": 1.77, "rev-vdW-DF2": 1.784, "PBEsol": 1.774}, "force_constant_eV_per_Å2": 19.4}, {"assignment": "rock of CH₃ on C", "at": "C122", "share_percent": 45, "mixed_with": "rock of CH₂ on C and N (44%)", "modes": 1, "harmonic_per_cm": {"r²SCAN+rVV10": 818, "rev-vdW-DF2": 792, "PBEsol": 776}, "harmonic_with_D_per_cm": 599, "normal_intensity_km_per_mol": {"r²SCAN+rVV10": 0.0, "rev-vdW-DF2": 0.0, "PBEsol": 0.0}, "in_plane_intensity_km_per_mol": {"PBEsol": 2.4}}, {"assignment": "rock of CH₂ on C and N", "at": "C87 C111", "share_percent": 45, "mixed_with": "rock of CH₃ on C (44%)", "modes": 2, "harmonic_per_cm": {"r²SCAN+rVV10": 795, "rev-vdW-DF2": 773, "PBEsol": 764}, "range_per_cm": [794, 804], "harmonic_with_D_per_cm": 588, "normal_intensity_km_per_mol": {"r²SCAN+rVV10": 2.6, "rev-vdW-DF2": 2.3, "PBEsol": 2.1}, "in_plane_intensity_km_per_mol": {"PBEsol": 0.8}}, {"assignment": "torsion of OH on Ge", "at": "O83", "modes": 1, "harmonic_per_cm": {"r²SCAN+rVV10": 763, "rev-vdW-DF2": 748, "PBEsol": 811}, "harmonic_with_D_per_cm": 549, "normal_intensity_km_per_mol": {"r²SCAN+rVV10": 0.0, "rev-vdW-DF2": 0.0, "PBEsol": 0.0}}, {"assignment": "Ge–O stretch of OH on Ge", "at": "O75 O83", "modes": 2, "harmonic_per_cm": {"r²SCAN+rVV10": 663, "rev-vdW-DF2": 624, "PBEsol": 649}, "range_per_cm": [658, 665], "harmonic_with_D_per_cm": 653, "bond_Å": {"r²SCAN+rVV10": 1.807, "rev-vdW-DF2": 1.827, "PBEsol": 1.81}, "force_constant_eV_per_Å2": 19.1}, {"assignment": "Hf–N stretch of N on two C and Hf", "at": "N88", "share_percent": 35, "mixed_with": "rock of CH₃ on C (16%)", "modes": 1, "harmonic_per_cm": {"r²SCAN+rVV10": 572, "rev-vdW-DF2": 556, "PBEsol": 560}, "harmonic_with_D_per_cm": 498, "bond_Å": {"r²SCAN+rVV10": 2.013, "rev-vdW-DF2": 2.022, "PBEsol": 2.016}, "force_constant_eV_per_Å2": 19.8}, {"assignment": "Hf–N stretch of N on two C and Hf", "at": "N112 N124", "share_percent": 30, "mixed_with": "N–C stretch of CH₂ on C and N (16%)", "modes": 1, "harmonic_per_cm": {"r²SCAN+rVV10": 517, "rev-vdW-DF2": 503, "PBEsol": 502}, "harmonic_with_D_per_cm": 463, "normal_intensity_km_per_mol": {"r²SCAN+rVV10": 0.0, "rev-vdW-DF2": 0.0, "PBEsol": 0.1}, "bond_Å": {"r²SCAN+rVV10": 2.048, "rev-vdW-DF2": 2.06, "PBEsol": 2.049}, "force_constant_eV_per_Å2": 16.9}, {"assignment": "antisymmetric Hf–N stretch of N on two C and Hf", "at": "N112 N124", "share_percent": 32, "mixed_with": "N–C stretch of CH₂ on C and N (16%); rock of CH₃ on N (15%)", "modes": 1, "harmonic_per_cm": {"r²SCAN+rVV10": 516, "rev-vdW-DF2": 499, "PBEsol": 497}, "harmonic_with_D_per_cm": 459, "normal_intensity_km_per_mol": {"r²SCAN+rVV10": 0.2, "rev-vdW-DF2": 0.2, "PBEsol": 0.5}, "bond_Å": {"r²SCAN+rVV10": 2.05, "rev-vdW-DF2": 2.062, "PBEsol": 2.052}, "force_constant_eV_per_Å2": 16.7}, {"assignment": "skeletal bend at N on two C and Hf", "at": "N88", "share_percent": 30, "mixed_with": "skeletal bend at Hf on three N and O (22%); rock of CH₃ on C (21%)", "modes": 2, "harmonic_per_cm": {"r²SCAN+rVV10": 447, "rev-vdW-DF2": 432, "PBEsol": 429}, "range_per_cm": [423, 449], "harmonic_with_D_per_cm": 397}, {"assignment": "Hf–N stretch of N on two C and Hf", "at": "N124", "share_percent": 29, "mixed_with": "skeletal bend at CH₂ on C and N (28%)", "modes": 1, "harmonic_per_cm": {"r²SCAN+rVV10": 406, "rev-vdW-DF2": 390, "PBEsol": 385}, "harmonic_with_D_per_cm": 359, "normal_intensity_km_per_mol": {"r²SCAN+rVV10": 0.1, "rev-vdW-DF2": 0.1, "PBEsol": 0.1}, "bond_Å": {"r²SCAN+rVV10": 2.082, "rev-vdW-DF2": 2.095, "PBEsol": 2.092}, "force_constant_eV_per_Å2": 14.4}, {"assignment": "Hf–O stretch of O on Ge and Hf", "at": "O81", "share_percent": 19, "mixed_with": "motion of the slab's own bonds (18%); Ge–O stretch of O on Ge and Hf (16%)", "modes": 2, "harmonic_per_cm": {"r²SCAN+rVV10": 323, "rev-vdW-DF2": 310, "PBEsol": 312}, "range_per_cm": [307, 325], "harmonic_with_D_per_cm": 306, "bond_Å": {"r²SCAN+rVV10": 1.952, "rev-vdW-DF2": 1.96, "PBEsol": 1.95}, "force_constant_eV_per_Å2": 18.9}, {"assignment": "torsion of OH on Ge", "at": "O75", "modes": 1, "harmonic_per_cm": {"r²SCAN+rVV10": 300, "rev-vdW-DF2": 347, "PBEsol": 353}, "harmonic_with_D_per_cm": 218, "normal_intensity_km_per_mol": {"r²SCAN+rVV10": 1.7, "rev-vdW-DF2": 2.2, "PBEsol": 1.7}}]}, "difference_spectrum": {"about": "r²SCAN+rVV10's harmonic spectrum of the moving groups alone, after the step less before, for a field along the normal, with Gaussian lines 20 cm⁻¹ wide at half height. These are its largest peaks above 980 cm⁻¹ that come from the bands given, each as the km/mol of one line of the same height. A band that only shifts makes a loss beside a gain, though one of the two can be too low or too weak to be listed. Gases aren't included. Nor are any groups that were held, whose intensities can change by as much or more, as an adsorbate screens or turns them.", "peaks": [{"per_cm": 3760, "mostly": "O–H stretch of OH on Ge"}, {"per_cm": 3241, "mostly": "O–H stretch of hydrogen-bonded OH on Ge"}, {"per_cm": 3084, "gain": 29, "mostly": "antisymmetric C–H stretch of CH₃ on C"}, {"per_cm": 3058, "gain": 11, "mostly": "antisymmetric C–H stretch of CH₃ on C"}, {"per_cm": 2987, "gain": 23, "mostly": "antisymmetric C–H stretch of CH₃ on N"}, {"per_cm": 2941, "gain": 150, "mostly": "symmetric C–H stretch of CH₃ on N"}, {"per_cm": 1469, "gain": 14, "mostly": "antisymmetric deformation of CH₃ on C"}, {"per_cm": 1395, "mostly": "umbrella of CH₃ on C"}, {"per_cm": 1332, "gain": 7.4, "mostly": "twist of CH₂ on C and N"}, {"per_cm": 1171, "gain": 22, "mostly": "N–C stretch of CH₃ on N"}, {"per_cm": 1141, "gain": 21, "mostly": "N–C stretch of CH₃ on N"}, {"per_cm": 1086, "mostly": "bend of OH on Ge"}], "held_groups": "By PBEsol's forces in fields of ±0.1 V/Å, and with each bond as a local mode, the held bonds' stretches' summed normal intensity goes from 75 to 55 km/mol for 4 Ge–H and from 14 to 8 km/mol for 1 O–H."}, "notes": ["One torsion of CH₃ on C after the step is left out, for its numerical noise."], "run_times": ["r²SCAN+rVV10 relaxation in VASP, after a rough warm-up in PBEsol, 2 runs (84 to 120 atoms): 979 to 2,924 s each on 32 vCPUs (AMD EPYC).", "r²SCAN+rVV10 force constants and dipole derivatives by finite differences in VASP, after a rough warm-up in PBEsol, 19 runs (84 to 120 atoms): 1,348 to 12,865 s each on 32 vCPUs (AMD EPYC, Intel Xeon).", "r²SCAN+rVV10 forces in two fields along the normal in VASP, after a rough warm-up in PBEsol, 2 runs (84 to 120 atoms): 710 to 1,305 s each on 32 vCPUs (AMD EPYC, Intel Xeon).", "rev-vdW-DF2 relaxation in VASP, after a rough warm-up in PBEsol, 2 runs (84 to 120 atoms): 1,338 to 4,013 s each on 16 vCPUs (AMD EPYC).", "rev-vdW-DF2 force constants and dipole derivatives by finite differences in VASP, after a rough warm-up in PBEsol, 14 runs (84 to 120 atoms): 1,404 to 15,496 s each on 16 vCPUs (AMD EPYC, Intel Xeon).", "rev-vdW-DF2 forces in two fields along the normal in VASP, after a rough warm-up in PBEsol, 2 runs (84 to 120 atoms): 821 to 1,231 s each on 16 vCPUs (AMD EPYC).", "PBEsol relaxation in VASP, after a rough warm-up in PBEsol, 2 runs (84 to 120 atoms): 388 to 1,983 s each on 16 vCPUs (AMD EPYC).", "PBEsol force constants and dipole derivatives by finite differences in VASP, after a rough warm-up in PBEsol, 14 runs (84 to 120 atoms): 921 to 10,399 s each on 16 vCPUs (AMD EPYC, Intel Xeon).", "PBEsol Born charges by perturbation theory in VASP, after a rough warm-up in PBEsol, 2 runs (84 to 120 atoms): 1,627 to 10,636 s each on 16 vCPUs (AMD EPYC, Intel Xeon).", "PBEsol forces in two fields along the normal in VASP, after a rough warm-up in PBEsol, 2 runs (84 to 120 atoms): 210 to 828 s each on 16 vCPUs (AMD EPYC)."]}